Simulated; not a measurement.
{"formula": "La2AgAu", "space_group": "P2_1/m", "property": "optical response and colour of a metal", "method": {"name": "r²SCAN", "program": "dft", "known_error": "In our tests on 21 metals, its reflectance near 633 nm missed the measured one by 4 percentage points in the median, but by 19 to 28 in copper, TiN and AuAl₂, and in an earlier test by 38 in VN."}, "notes": ["The spectrum is that of independent particles, without local fields or spin–orbit coupling. The free electrons' damping isn't calculated, but taken as 0.1 eV. The transitions between bands are smeared by 0.1 eV, and their lifetimes, which would smooth peaks and dips, are left out.", "A reflectance is a flat surface's at normal incidence, and the colour is that of its mirror reflection in daylight. They and ε are means over polarisations. The film is free-standing and has that mean ε, and the sunlight is AM1.5G. The sphere is far smaller than the wavelength, and a value for a range is a mean over photon energy.", "r²SCAN puts the filled d bands of Ag and Au too high, so any transitions from them begin too low, in a true metal by some tenths of an eV. r²SCAN misplaces the f levels of La, so the transitions from or to them are unreliable.", "The lowest plasmon is taken as the first energy at which ε₁ rises through zero with an ε₂ under 2, or under 5 if that zero is sharp. The strongest peak of energy loss can lie far higher. Over 8 eV ε₁ often grazes zero, so the plasmon can be many eV wide, and another zero could have counted. Its energy hasn't been tested against measurement."], "caution": "The crystal's structure or ground state is in some doubt; see the notes after the results.", "structure": {"cell": {"a": 5.978, "b": 4.915, "c": 7.672, "beta": 89.99}, "sites": [["La", "2e", 0.1364, 0.25, 0.3068], ["La", "2e", 0.3527, 0.25, 0.8243], ["Ag", "2e", 0.6321, 0.25, 0.4654], ["Au", "2e", 0.8458, 0.25, 0.9563]], "relaxed_in": "r²SCAN", "starting_structure": "a calculated one from the Open Quantum Materials Database"}, "values": {"unscreened_plasma_energy_of_free_electrons_eV": 2.56, "least_unscreened_plasma_energy_over_polarisations_eV": 2.36, "polarisation_of_plasmon_and_onset": "in the direction in which the crystal conducts best", "lowest_plasmon_eV": 10.97, "interband_onset_eV": null, "reflectance_percent": {"450 nm": 46, "550 nm": 59, "633 nm": 62, "650 nm": 63}, "permittivity_at_633_nm": {"ε1": -8.3, "ε2": 14}, "interband_ε2": {"0.5 eV": 78, "0.75 eV": 54, "1 eV": 41, "1.25 eV": 34, "1.5 eV": 23, "2 eV": 13, "3 eV": 5.4, "5 eV": 4.8}, "plasmonic_quality_−ε1/ε2_at_633_nm": 0.61, "colour_CIELAB": {"L*": 81, "a*": -1, "b*": 12, "C*": 12}, "sunlight_absorbed_by_an_opaque_piece_percent": 38, "daylight_through_a_10_nm_film_percent": 37, "width_of_hyperbolic_range_eV": 0.0, "absorption_of_a_small_sphere_in_water_um2_per_um3": {"400 to 700 nm": 29, "700 to 1350 nm": 5.2}, "mean_interband_ε2_from_800_to_2500_nm": 43}, "ground_state": {"method": "r²SCAN", "program": "dft", "energy_above_hull_meV_per_atom": 0, "magnetic_order": "none"}, "notes_on_the_results": {"notes": ["The free electrons' plasma energy is 2.56 eV (2.8 along a, 2.5 along c and 2.4 along b). The plasmon is given for light polarised in the direction in which the crystal conducts best. That polarisation's ε₁ first rises through zero at 4.51 eV, but with an ε₂ of 4.2 that is too damped to count as a plasmon. With such a loss a zero counts only if its width is under a fifth of its energy, and this one's width is 4.32 eV. The lowest zero that is sharp, or has little loss, is the plasmon at 10.97 eV.", "Up to 8 eV, the mean ε₂ of the transitions between bands has local peaks of 7.8 at 3.7 eV and 6.3 at 5.8 eV. For light polarised in the direction in which the crystal conducts best, the ε₂ of the transitions between bands is already over 1 at 0.3 eV, the lowest energy that is looked at, so no onset is given. A clear window, in which it stays under 1 just above the plasmon, is looked for only where the plasmon lies under 5 eV.", "At 633 nm, by axis, ε is −11 + 13i at 29° from c, −9.3 + 15i at 29° from a and −5.1 + 13i along b. Depending on the polarisation, the reflectance runs from 56 to 67%, a contrast of 11 points.", "The absorption of a small sphere of it in water has no strong, clear peak between 0.5 and 5 eV, but rises to 64 μm² per μm³ by 5 eV. The sphere's plasmon needs ε₁ near −3.5 and a small ε₂.", "From 2.79 eV to 3.90 eV, ε₁ is negative for one polarisation and positive for another, and that is the widest of several such stretches. But to count as hyperbolic it has to be larger in size than ε₂ in both, and no such range is 0.05 eV wide. Within that stretch it comes nearest at 3.12 eV, where ε is −2.8 + 5.5i at 19° from a and 3.0 + 5.9i along b.", "The remaining notes are on the crystal's structure and ground state.", "Learned potentials relaxed some other structures of this formula and put them higher, and DFT didn't calculate them, so one may still be lower."]}, "run_times": {"this_property": ["r²SCAN single point with independent-particle optics (8 atoms, 280 k-points, 140-point k-mesh for the optics, 172 bands, k·p interpolation between the k-points): 3.1 min on 4 vCPUs (AMD EPYC)."]}}